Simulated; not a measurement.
{"formula": "Cs3MnBr5", "space_group": "I4/mcm", "property": "band gap and magnetic moments under pressure", "method": {"name": "r²SCAN+U+rVV10 (U = 1.7 eV on Mn), from cells of slightly less and more volume with the shape and atoms relaxed, at 0 K", "program": "dft", "known_error": "In our tests of r²SCAN on nine mostly stiff crystals without moments, the gap's dE/d ln V was on average 1.0 eV from the measured one and its dE/dP 7 meV per GPa, though a soft crystal's error per GPa can be many times that, and those tests say nothing of a magnet's slopes."}, "notes": ["The remaining notes are on the crystal's structure and ground state.", "In our tests on five chlorides and bromides, the gap in r²SCAN with a U was up to 1.5 eV too narrow.", "r²SCAN+U+rVV10 can choose the wrong magnetic order, or give one to a crystal that really has none."], "caution": "The crystal's structure or ground state is in some doubt; see the notes after the results.", "values": {"gap_slope_with_pressure_meV_per_GPa": null, "gap_slope_with_log_volume_eV": null, "least_direct_gap_slope_with_log_volume_eV": -1.63, "log_moment_slope_with_log_volume": 0.0, "hydrostatic_bulk_modulus_GPa": 13.9}, "structure": {"cell": {"a": 9.447, "c": 15.492}, "sites": [["Cs", "4a", 0, 0, 0.25], ["Cs", "8h", 0.1553, 0.6553, 0], ["Mn", "4b", 0, 0.5, 0.25], ["Br", "4c", 0, 0, 0], ["Br", "16l", 0.15, 0.65, 0.3462]], "relaxed_in": "r²SCAN+U+rVV10 (U = 1.7 eV on Mn)", "starting_structure": "a calculated one from the Materials Project"}, "ground_state": {"method": "r²SCAN+U+rVV10", "program": "dft", "energy_above_hull_meV_per_atom": 13, "band_gap_eV": 4.26, "magnetic_order": "ferromagnetic", "kind_of_order_is_decided_in_this_method": false}, "notes_on_the_results": {"notes": ["With 2% less and more volume (steps of 0.02 in ln V), and the shape and atoms relaxed, in the same magnetic order, the pressure changes by +0.29 and −0.26 GPa, which is a bulk modulus of 13.9 GPa. Each 1% of volume changes a by 0.40% and c by 0.20%.", "The r²SCAN+U+rVV10 gap changes by +15 meV when squeezed and by −32 meV when stretched. Those make no single slope, as the bottom of the conduction bands moves to another k-point when squeezed. The squeezed side alone gives a dE/d ln V of −0.75 eV and the stretched side −1.61, and neither counts as a result.", "The least direct gap changes by +33 meV when squeezed and by −32 meV when stretched, so its dE/d ln V is −1.63 eV and its dE/dP is 117.8 meV per GPa.", "The integral of the spin density's size, which is 0.56 μB per atom, changes by 0.00% when squeezed and by 0.00% when stretched, so d ln m/d ln V is 0.00. The net moment doesn't change.", "The remaining notes are on the crystal's structure and ground state.", "The magnetic order is undecided, since the lowest states are too close to rank with confidence.", "The gap depends on the order: in r²SCAN+U+rVV10 and on the same k-points, another state, with opposed spins and no net moment, has a gap that is 0.19 eV wider."]}, "run_times": {"this_property": ["r²SCAN+U+rVV10 relaxation in a fixed cell, 5 runs (18 atoms, 75 k-points, spin-polarised): from 17 s (1 step) to 37 s (3 steps) on 16 vCPUs (AMD EPYC), summing to 2.0 min.", "r²SCAN+U+rVV10 single point with band energies, 3 runs (18 atoms, 75 k-points, bands at 27 k-points, spin-polarised): 25 to 39 s each on 16 vCPUs (AMD EPYC), summing to 92 s.", "Together these used 56 vCPU-minutes."]}}